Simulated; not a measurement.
{"formula": "Ta4W3", "space_group": "Cm", "property": "orbital make-up of the electronic states", "method": {"name": "r²SCAN, with Löwdin's projections of the states", "program": "our DFT code", "known_error": "In our tests on 61 crystals, our DFT code and VASP agreed within 0.05 eV on a centre and 1 point on a share nine times in ten, but another choice of orbitals often changes a share by 10 to 60% of itself, and typically moves a centre by 0.1 eV, or by 0.3 for an early metal's d and 0.7 for a metal's p."}, "notes": ["Our DFT code projects the states on free atoms' orbitals, made orthogonal by Löwdin's method, and our own script averages over energy, so counts and shares are approximate.", "A shell's centre is the mean energy of the middle 80% of its filled states, over all its element's atoms, and its marks are the means around their 10% and 90% points. Its count includes its share of the bonds, so a formally empty shell has one too.", "Energies are from the Fermi level, and states are counted down to −17 eV. A shell may have gaps between its marks, so its centre is a mean and needn't be a level. Weight in a distant band can pull a mark far out, and the centre too.", "Densities of states are of both spins, and are converged to about 5%, except beside narrow peaks and in dips. Those at the Fermi level are averaged over about 0.1 eV, so beside a steep edge they take in its tail.", "The rest of the states lies in shells that aren't named, such as most elements' outer s, or in no orbital, as between the atoms. Most metals' empty p shells aren't projected on, so their neighbours' counts and shares take in part of that weight.", "These states are calculated without spin–orbit coupling, which would split Ta 5d and W 5d."], "values": {"filled_shells": {"Ta 5d": {"electrons_per_atom": 4.0, "centre_eV": -2.02, "lower_mark_eV": -4.3, "upper_mark_eV": -0.5}, "W 5d": {"electrons_per_atom": 5.0, "centre_eV": -2.21, "lower_mark_eV": -4.3, "upper_mark_eV": -0.6}}, "states_at_the_fermi_level_per_eV_per_atom": 0.75, "mean_states_per_eV_per_atom_in_ranges_from_the_fermi_level": {"−1.5 to 0 eV": 1.23, "−0.3 to 0 eV": 0.85, "0 to 0.3 eV": 0.62, "0 to 1.5 eV": 0.41}, "shares_at_the_fermi_level_percent": {"Ta 5d": 54, "W 5d": 30, "the rest": 16}, "states_at_the_fermi_level_per_eV_per_atom_of_its_element": {"Ta 5d": 0.71, "W 5d": 0.52}}, "structure": {"cell": {"a": 10.271, "b": 3.221, "c": 7.266, "beta": 98.2}, "sites": [["Ta", "2a", 0, 0, 0], ["Ta", "2a", 0.14, 0, 0.4317], ["Ta", "2a", 0.2801, 0, 0.8462], ["Ta", "2a", 0.7203, 0, 0.1451], ["W", "2a", 0.4274, 0, 0.2875], ["W", "2a", 0.5655, 0, 0.7122], ["W", "2a", 0.8603, 0, 0.568]], "relaxed_in": "r²SCAN", "starting_structure": "a calculated one from the Alexandria database"}, "ground_state": {"method": "r²SCAN", "program": "our DFT code", "energy_above_hull_meV_per_atom": 15, "magnetic_order": "none"}, "notes_on_the_results": {"notes": ["Within 1.5 eV of the Fermi level the density of states, per eV and atom and averaged over about 0.1 eV, is highest (1.50) at −0.70 eV. It stays above half of that from −2.43 to −0.03 eV, which reaches beyond those 1.5 eV. Within 1.5 eV of the Fermi level it is lowest (0.29) at +1.25 eV."]}, "run_times": {"this_property": ["Our DFT code, r²SCAN single point with density of states (7 atoms, 720 k-points, 3,969-point k-mesh for the density of states): 1.8 min on 16 vCPUs (Intel Xeon)."]}}